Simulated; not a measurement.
{"formula": "LaUO2I2", "space_group": "P4mm", "property": "orbital make-up of the electronic states", "method": {"name": "r²SCAN+rVV10, with Löwdin's projections of the states", "program": "our DFT code", "known_error": "In our tests on 61 crystals, our DFT code and VASP agreed within 0.05 eV on a centre and 1 point on a share nine times in ten, but another choice of orbitals often changes a share by 10 to 60% of itself, and typically moves a centre by 0.1 eV, or by 0.3 for an early metal's d and 0.7 for a metal's p."}, "notes": ["Our DFT code projects the states on free atoms' orbitals, made orthogonal by Löwdin's method, and our own script averages over energy, so counts and shares are approximate.", "A shell's centre is the mean energy of the middle 80% of its filled states, over all its element's atoms, and its marks are the means around their 10% and 90% points. Its count includes its share of the bonds, so a formally empty shell has one too.", "What a shell has below the lowest energy that is counted, as in the 2s bands of N, O and F, is left out, so its count can be short.", "Energies are from the valence-band top, and states are counted down to −12 eV. A shell may have gaps between its marks, so its centre is a mean and needn't be a level. Weight in a distant band can pull a mark far out, and the centre too.", "In reality the 5f states of U are much changed by spin–orbit coupling and by correlation, which are left out, so their figures are only a rough guide.", "The shares of the highest filled and the lowest empty state are means over any states that are degenerate with them. Those within 0.3 eV can differ, since a flatter band nearby can outweigh that state.", "The rest of the states lies in shells that aren't named, such as most elements' outer s, or in no orbital, as between the atoms. Most metals' empty p shells aren't projected on, so their neighbours' counts and shares take in part of that weight.", "The d shells of La and U are wide enough to take in part of the neighbours' states, so their weight in the filled states can be too high.", "The f shell of La is empty in the free atom, so its count is mixed in from other states, and its weight in the filled states depends much on the projection.", "r²SCAN puts the empty f levels of La too low, so their share of the lowest empty states can be too high.", "These states are calculated without spin–orbit coupling, which would split I 5p.", "The remaining notes are on the crystal's structure and ground state.", "A partly filled 5f shell has several states in r²SCAN, and a calculation can end in one that is up to 0.1 eV per atom above the lowest, with another gap and another ranking of the magnetic orders.", "The ground state's moments on uranium are the spins alone, without the orbital moments that spin–orbit coupling brings. The real moments on uranium, and their order, may be quite different, or they may vanish.", "r²SCAN puts the filled 5f levels of uranium too high and the empty ones too low, so the real gap may be much wider than r²SCAN's, as it was by 1.5 to 2 eV in our tests of three dioxides.", "With spin–orbit coupling a gap in r²SCAN+rVV10 is usually too narrow, so it needn't be nearer the real one than the gap without.", "r²SCAN+rVV10 can choose the wrong magnetic order, or give one to a crystal that really has none."], "caution": "The crystal's structure or ground state is in some doubt; see the notes after the results.", "values": {"filled_shells": {"La 5d": {"electrons_per_atom": 1.3, "centre_eV": -5.74, "lower_mark_eV": -6.6, "upper_mark_eV": -4.1}, "La 4f": {"electrons_per_atom": 0.2, "centre_eV": -4.83, "lower_mark_eV": -6.2, "upper_mark_eV": -2.3}, "U 6d": {"electrons_per_atom": 1.4, "centre_eV": -5.55, "lower_mark_eV": -6.5, "upper_mark_eV": -2.2}, "U 5f": {"electrons_per_atom": 3.2, "centre_eV": -0.49, "lower_mark_eV": -3.6, "upper_mark_eV": -0.2}, "O 2p": {"electrons_per_atom": 4.7, "centre_eV": -5.65, "lower_mark_eV": -6.5, "upper_mark_eV": -4.4}, "I 5p": {"electrons_per_atom": 5.3, "centre_eV": -4.36, "lower_mark_eV": -5.7, "upper_mark_eV": -3.5}}, "shares_within_0.3_eV_of_the_valence_band_top_percent": {"U 5f": 89, "U 6d": 5, "O 2p": 2, "I 5p": 2, "La 4f": 1, "La 5d": 1, "the rest": 1}, "shares_within_0.3_eV_of_the_conduction_band_bottom_percent": {"La 4f": 48, "La 5d": 27, "U 5f": 9, "U 6d": 4, "O 2p": 1, "I 5p": 1, "the rest": 9}, "shares_of_the_highest_filled_state_percent": {"U 5f": 87, "U 6d": 7, "O 2p": 3, "I 5p": 2, "La 4f": 1, "the rest": 1}, "shares_of_the_lowest_empty_state_percent": {"La 4f": 46, "La 5d": 31, "U 5f": 5, "U 6d": 5, "O 2p": 1, "the rest": 12}}, "structure": {"cell": {"a": 4.096, "c": 9.15}, "sites": [["La", "1a", 0, 0, 0], ["U", "1b", 0.5, 0.5, 0.2644], ["O", "2c", 0.5, 0, 0.1334], ["I", "1a", 0, 0, 0.4606], ["I", "1b", 0.5, 0.5, 0.7949]], "relaxed_in": "r²SCAN+rVV10", "starting_structure": "a calculated one from the Open Quantum Materials Database"}, "ground_state": {"method": "r²SCAN+rVV10", "program": "our DFT code", "energy_above_hull_meV_per_atom": 2, "magnetic_order": "antiferromagnetic"}, "notes_on_the_results": {"notes": ["The remaining notes are on the crystal's structure and ground state.", "In its magnetic order, a distortion strains the crystal by up to 0.8% and shifts atoms by up to 0.01 Å, which is averaged out in the structure that is given.", "The ground state's band edges weren't searched for again with spin–orbit coupling, so its gap with that may be too wide."]}, "run_times": {"this_property": ["Our DFT code, r²SCAN+rVV10 single point with density of states (24 atoms, 63 k-points, 350-point k-mesh for the density of states, spin-polarised): 2.6 min on 16 vCPUs (AMD EPYC)."]}}